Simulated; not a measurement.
{"formula": "ZrCoZn2", "space_group": "Pmmn", "property": "orbital make-up of the electronic states", "method": {"name": "r²SCAN, with Löwdin's projections of the states", "program": "our DFT code", "known_error": "In our tests on 61 crystals, our DFT code and VASP agreed within 0.05 eV on a centre and 1 point on a share nine times in ten, but another choice of orbitals often changes a share by 10 to 60% of itself, and typically moves a centre by 0.1 eV, or by 0.3 for an early metal's d and 0.7 for a metal's p."}, "notes": ["Our DFT code projects the states on free atoms' orbitals, made orthogonal by Löwdin's method, and our own script averages over energy, so counts and shares are approximate.", "A shell's centre is the mean energy of the middle 80% of its filled states, over all its element's atoms, and its marks are the means around their 10% and 90% points. Its count includes its share of the bonds, so a formally empty shell has one too.", "In our tests against measurement (in arXiv:1505.05245 and arXiv:2007.11150), r²SCAN put the d states of Zn and Cd 1.6 to 3.2 eV too high.", "Energies are from the Fermi level, and states are counted down to −12 eV, or −17 for Zr 4d and Zn 3d. A shell may have gaps between its marks, so its centre is a mean and needn't be a level. Weight in a distant band can pull a mark far out, and the centre too.", "Densities of states are of both spins, and are converged to about 5%, except beside narrow peaks and in dips. Those at the Fermi level are averaged over about 0.1 eV, so beside a steep edge they take in its tail.", "The rest of the states lies in shells that aren't named, such as most elements' outer s, or in no orbital, as between the atoms. Most metals' empty p shells aren't projected on, so their neighbours' counts and shares take in part of that weight.", "The remaining notes are on the crystal's structure and ground state.", "r²SCAN puts the magnetic metals Cr, Fe and Co too low in energy beside many of their compounds, so one that has been made can seem unstable, most of all where that element is among its competing phases.", "r²SCAN can give a metal moments that are too large, or that the real one lacks, and can choose the wrong order."], "caution": "The crystal's structure or ground state is in some doubt; see the notes after the results.", "values": {"filled_shells": {"Zr 4d": {"electrons_per_atom": 3.4, "centre_eV": -1.93, "lower_mark_eV": -5.0, "upper_mark_eV": -0.4}, "Co 3d": {"electrons_per_atom": 7.9, "centre_eV": -1.94, "lower_mark_eV": -3.2, "upper_mark_eV": -0.8}, "Zn 3d": {"electrons_per_atom": 9.9, "centre_eV": -7.43, "lower_mark_eV": -7.9, "upper_mark_eV": -6.9}}, "states_at_the_fermi_level_per_eV_per_atom": 0.59, "mean_states_per_eV_per_atom_in_ranges_from_the_fermi_level": {"−1.5 to 0 eV": 0.88, "−0.3 to 0 eV": 0.63, "0 to 0.3 eV": 0.65, "0 to 1.5 eV": 0.61}, "shares_at_the_fermi_level_percent": {"Zr 4d": 39, "Co 3d": 28, "Zn 3d": 1, "the rest": 31}, "states_at_the_fermi_level_per_eV_per_atom_of_its_element": {"Zr 4d": 0.93, "Co 3d": 0.67, "Zn 3d": 0.014}}, "structure": {"origin_choice": 2, "cell": {"a": 4.117, "b": 5.364, "c": 5.516}, "sites": [["Zr", "2a", 0.25, 0.25, 0.0799], ["Co", "2b", 0.25, 0.75, 0.2329], ["Zn", "4e", 0.25, 0.0045, 0.627]], "relaxed_in": "r²SCAN", "starting_structure": "a calculated one from the Alexandria database"}, "ground_state": {"method": "r²SCAN", "program": "our DFT code", "energy_above_hull_meV_per_atom": 71, "magnetic_order": "antiferromagnetic"}, "notes_on_the_results": {"notes": ["Within 1.5 eV of the Fermi level the density of states, per eV and atom and averaged over about 0.1 eV, is highest (1.35) at the lower end of that range. Within 1.5 eV of the Fermi level it is lowest (0.50) at +0.65 eV.", "The remaining notes are on the crystal's structure and ground state.", "In its magnetic order, a distortion shifts atoms by up to 0.01 Å, which is averaged out in the structure that is given."]}, "run_times": {"this_property": ["Our DFT code, r²SCAN single point with density of states (32 atoms, 126 k-points, 600-point k-mesh for the density of states, spin-polarised): 9.4 min on 16 vCPUs (Intel Xeon)."]}}